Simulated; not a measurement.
{"material": "amorphous Ta₀.₉Si₀.₁O₂.₄₅ on monolayer MoTe₂", "family": "amorphous insulators on monolayer channels", "design": {"channel": "MoTe2", "host": "Ta", "guest": "Si", "share": 0.1, "nitrogen": 0}, "what": "one cell of amorphous Ta₀.₉Si₀.₁O₂.₄₅", "formula": "Ta26O71Si3", "method": "Quenched from the melt with the learned potential PET-MAD, which also gave the vibrations, and relaxed with its cell in r²SCAN (our DFT code). The gap with vibrations is from one snapshot, so its difference from the gap at rest is noisy. A gap is at Γ. It passes over one filled level for every 20 anions, and up to as many empty ones that are spread over fewer than ten atoms. The optical permittivity is from r²SCAN in VASP.", "check_against_measurements": {"summary": "This method failed its check, against 20 barriers for holes by photoemission on MoS₂ and WS₂ of one or more layers. A change of insulator was 1.31 eV off (root mean square), where 0.5 was allowed and predicting no change gives 1.28. The values were 1.0 eV off, and the worst, one each of TiO₂ and ZnO, 2.5 eV. Three changes of channel on silica were 0.95 eV off, against 0.57. Six conduction edges by internal photoemission were from 0.4 eV too low to 1.4 eV too high. These figures are from before hydrogen was tethered to the anions in the melt. The channel's gap, which the barrier for electrons subtracts, is unchecked, as are the density, the permittivity and the bonds.", "properties": {}}, "caveats": ["By our own rule, a cell is partly crystallised if its cations' strongest Bragg peak is over half a perfect crystal's. Glassy ones have 0.15 to 0.4 of it, and some lie between.", "The hybrid's gaps of these glasses can miss those of real films by about 2 eV either way. Silica's is 9.9 eV against a measured 8.9 (Afanas'ev and Stesmans, 2000)."], "quench_ps": 14.1, "partly_crystallised": false, "density_g_cm3": 6.455, "optical_permittivity_zz": 3.877, "gap_ev": {"r2scan": 4.062, "hse06": 5.134, "dielectric_dependent_pbe0": 5.975, "dielectric_dependent_pbe0_with_vibrations": 5.533}, "cations": {"Si": {"anions_around": 4.0, "median_bond_angstrom": 1.631}, "Ta": {"anions_around": 5.5, "median_bond_angstrom": 1.942}}, "largest_force_left_ev_angstrom": 0.033, "structure_from_learned_potential": {"lattice_angstrom": [[11.507, 0.0, 0.0], [0.0, 11.507, 0.0], [0.0, 0.0, 11.507]], "sites_fractional": [["O", 0.9729, 0.0723, 0.5846], ["O", 0.5733, 0.92, 0.5423], ["O", 0.3482, 0.3742, 0.6718], ["Si", 0.0339, 0.8609, 0.8264], ["Ta", 0.6971, 0.6335, 0.7537], ["O", 0.8514, 0.0668, 0.8734], ["O", 0.0102, 0.1372, 0.2902], ["Ta", 0.544, 0.2109, 0.8264], ["O", 0.1252, 0.3246, 0.6292], ["O", 0.7938, 0.242, 0.0377], ["Ta", 0.6631, 0.7752, 0.4631], ["O", 0.5038, 0.0974, 0.704], ["O", 0.0157, 0.2653, 0.0608], ["Ta", 0.3692, 0.2036, 0.0854], ["O", 0.2171, 0.9832, 0.3003], ["O", 0.5009, 0.7246, 0.4743], ["O", 0.1036, 0.9423, 0.1181], ["O", 0.876, 0.0743, 0.1388], ["O", 0.5163, 0.3111, 0.3249], ["O", 0.4821, 0.0584, 0.3107], ["Ta", 0.76, 0.0747, 0.0041], ["Ta", 0.3086, 0.7162, 0.8454], ["O", 0.3907, 0.5351, 0.2535], ["O", 0.8974, 0.286, 0.684], ["O", 0.1615, 0.5393, 0.2031], ["O", 0.6207, 0.0945, 0.9153], ["O", 0.7424, 0.062, 0.3497], ["O", 0.384, 0.4464, 0.4804], ["Ta", 0.0263, 0.3802, 0.7519], ["O", 0.5472, 0.5566, 0.7253], ["Ta", 0.9494, 0.9037, 0.5541], ["O", 0.5186, 0.2198, 0.136], ["Ta", 0.4961, 0.4375, 0.6255], ["O", 0.5703, 0.3072, 0.6809], ["Si", 0.8275, 0.7828, 0.9891], ["Ta", 0.2581, 0.3375, 0.5312], ["Ta", 0.6105, 0.0713, 0.5851], ["O", 0.1053, 0.5696, 0.4769], ["O", 0.5984, 0.1734, 0.4646], ["Ta", 0.7811, 0.5978, 0.2188], ["O", 0.7502, 0.0909, 0.6668], ["O", 0.9796, 0.3612, 0.2777], ["Ta", 0.0492, 0.9823, 0.2746], ["Ta", 0.5697, 0.6274, 0.002], ["Ta", 0.0703, 0.4915, 0.3283], ["Ta", 0.9103, 0.2391, 0.1901], ["O", 0.928, 0.5763, 0.2931], ["O", 0.1322, 0.368, 0.8824], ["O", 0.9493, 0.9169, 0.7273], ["O", 0.1974, 0.1584, 0.986], ["O", 0.3505, 0.9652, 0.4931], ["O", 0.9511, 0.8037, 0.9251], ["O", 0.6551, 0.057, 0.1518], ["O", 0.4674, 0.5164, 0.0479], ["O", 0.6787, 0.5334, 0.9217], ["O", 0.732, 0.7391, 0.8914], ["O", 0.9058, 0.4098, 0.8802], ["Ta", 0.3325, 0.0796, 0.3618], ["Ta", 0.1322, 0.6532, 0.6187], ["O", 0.1032, 0.9734, 0.8758], ["O", 0.9113, 0.8872, 0.2618], ["Ta", 0.3045, 0.5149, 0.1108], ["O", 0.2524, 0.7454, 0.5355], ["O", 0.0046, 0.7522, 0.5866], ["O", 0.3021, 0.1896, 0.2371], ["O", 0.3558, 0.0385, 0.0609], ["O", 0.6502, 0.8539, 0.3108], ["O", 0.7403, 0.6649, 0.3757], ["O", 0.2918, 0.3609, 0.0791], ["O", 0.5918, 0.4816, 0.4962], ["O", 0.4159, 0.237, 0.9146], ["O", 0.7555, 0.2594, 0.255], ["O", 0.1313, 0.7681, 0.7781], ["O", 0.3853, 0.8172, 0.7184], ["O", 0.0293, 0.1946, 0.8285], ["O", 0.7714, 0.9031, 0.0453], ["O", 0.1752, 0.3765, 0.3947], ["O", 0.8492, 0.6982, 0.0996], ["Ta", 0.512, 0.4662, 0.3488], ["Ta", 0.2091, 0.9819, 0.0039], ["O", 0.6909, 0.7309, 0.6245], ["O", 0.2756, 0.846, 0.9485], ["O", 0.2685, 0.6141, 0.7225], ["O", 0.6446, 0.5039, 0.2645], ["Ta", 0.7582, 0.9492, 0.239], ["O", 0.6552, 0.3184, 0.8823], ["Ta", 0.7752, 0.3954, 0.9655], ["Ta", 0.9068, 0.1287, 0.7216], ["O", 0.4696, 0.7112, 0.9037], ["Si", 0.0945, 0.2464, 0.9459], ["O", 0.8032, 0.8812, 0.497], ["O", 0.6357, 0.6838, 0.1343], ["O", 0.8043, 0.4657, 0.1128], ["O", 0.8084, 0.5419, 0.7135], ["Ta", 0.3921, 0.8238, 0.5569], ["O", 0.051, 0.533, 0.7068], ["O", 0.2708, 0.6119, 0.9782], ["O", 0.0523, 0.9233, 0.4304], ["Ta", 0.6146, 0.1733, 0.2851], ["O", 0.3087, 0.1916, 0.486]]}, "structure_after_r2scan": {"lattice_angstrom": [[11.479, -0.196, -0.086], [-0.196, 12.105, -0.101], [-0.086, -0.101, 10.973]], "sites_fractional": [["O", 0.9854, 0.0473, 0.6134], ["O", 0.5688, 0.9179, 0.5334], ["O", 0.3317, 0.4022, 0.6794], ["Si", 0.0303, 0.8467, 0.8287], ["Ta", 0.7142, 0.6304, 0.7509], ["O", 0.861, 0.06, 0.8682], ["O", 0.0116, 0.1506, 0.3126], ["Ta", 0.5471, 0.2089, 0.8145], ["O", 0.1249, 0.3134, 0.6314], ["O", 0.8063, 0.2379, 0.0356], ["Ta", 0.6525, 0.7777, 0.4645], ["O", 0.5244, 0.1023, 0.6802], ["O", 0.0284, 0.2697, 0.0778], ["Ta", 0.3643, 0.1984, 0.08], ["O", 0.2048, 0.0007, 0.2933], ["O", 0.4921, 0.7285, 0.4769], ["O", 0.0866, 0.9623, 0.107], ["O", 0.8841, 0.0764, 0.1511], ["O", 0.5248, 0.3175, 0.3138], ["O", 0.4782, 0.0638, 0.3197], ["Ta", 0.767, 0.0785, 0.0032], ["Ta", 0.3076, 0.7219, 0.8595], ["O", 0.3991, 0.5282, 0.2439], ["O", 0.9038, 0.2859, 0.6723], ["O", 0.1625, 0.5191, 0.1907], ["O", 0.6343, 0.1027, 0.907], ["O", 0.7141, 0.052, 0.3756], ["O", 0.388, 0.4308, 0.4754], ["Ta", 0.0296, 0.3822, 0.7514], ["O", 0.5523, 0.5636, 0.748], ["Ta", 0.9491, 0.8891, 0.5553], ["O", 0.5195, 0.2109, 0.128], ["Ta", 0.485, 0.4508, 0.6384], ["O", 0.5508, 0.3224, 0.6836], ["Si", 0.8276, 0.7908, 0.9995], ["Ta", 0.2544, 0.3347, 0.5301], ["Ta", 0.6268, 0.0697, 0.5521], ["O", 0.1216, 0.567, 0.4709], ["O", 0.5977, 0.1958, 0.4666], ["Ta", 0.7851, 0.5997, 0.2265], ["O", 0.7581, 0.0989, 0.6494], ["O", 0.9657, 0.3653, 0.2948], ["Ta", 0.0331, 0.0012, 0.2709], ["Ta", 0.5697, 0.6103, 0.9802], ["Ta", 0.0713, 0.4884, 0.3255], ["Ta", 0.9157, 0.2388, 0.2038], ["O", 0.9347, 0.5759, 0.2968], ["O", 0.1366, 0.3701, 0.8902], ["O", 0.9307, 0.867, 0.7279], ["O", 0.195, 0.1586, 0.9826], ["O", 0.3415, 0.9663, 0.496], ["O", 0.9584, 0.8085, 0.9478], ["O", 0.6588, 0.0596, 0.1515], ["O", 0.4638, 0.5007, 0.0165], ["O", 0.6998, 0.5287, 0.9148], ["O", 0.7408, 0.7343, 0.8929], ["O", 0.9071, 0.4088, 0.8771], ["Ta", 0.326, 0.0808, 0.3707], ["Ta", 0.1375, 0.655, 0.6176], ["O", 0.1052, 0.9636, 0.8509], ["O", 0.8966, 0.9001, 0.2665], ["Ta", 0.3083, 0.5007, 0.0998], ["O", 0.2549, 0.7486, 0.5332], ["O", 0.0172, 0.7482, 0.5598], ["O", 0.3068, 0.1892, 0.2388], ["O", 0.351, 0.0404, 0.0504], ["O", 0.6389, 0.8479, 0.2983], ["O", 0.7393, 0.6764, 0.3748], ["O", 0.2984, 0.3504, 0.0724], ["O", 0.5844, 0.5007, 0.5081], ["O", 0.414, 0.2197, 0.8975], ["O", 0.7583, 0.2451, 0.265], ["O", 0.1233, 0.7545, 0.7828], ["O", 0.3812, 0.8273, 0.7282], ["O", 0.0247, 0.2046, 0.8365], ["O", 0.7693, 0.9081, 0.0458], ["O", 0.1716, 0.3733, 0.3914], ["O", 0.8409, 0.7108, 0.1158], ["Ta", 0.5167, 0.4635, 0.3491], ["Ta", 0.2016, 0.9842, 0.9947], ["O", 0.6883, 0.7301, 0.626], ["O", 0.2591, 0.843, 0.9642], ["O", 0.2764, 0.6267, 0.723], ["O", 0.6554, 0.5015, 0.2758], ["Ta", 0.7442, 0.9518, 0.2454], ["O", 0.6506, 0.3167, 0.8916], ["Ta", 0.7785, 0.3931, 0.969], ["Ta", 0.9102, 0.1367, 0.7201], ["O", 0.4661, 0.7152, 0.9168], ["Si", 0.1006, 0.2525, 0.9541], ["O", 0.7984, 0.8792, 0.4972], ["O", 0.6297, 0.6541, 0.1253], ["O", 0.8086, 0.4661, 0.1181], ["O", 0.824, 0.5505, 0.6956], ["Ta", 0.3916, 0.8334, 0.5608], ["O", 0.0624, 0.5251, 0.6994], ["O", 0.2699, 0.61, 0.9808], ["O", 0.0466, 0.9383, 0.4282], ["Ta", 0.607, 0.1783, 0.2841], ["O", 0.3037, 0.1924, 0.4947]]}, "run_times": ["r²SCAN and HSE06 on the channel in our DFT code, 2 runs (3 to 12 atoms): 17 to 235 s each on 16 vCPUs (AMD EPYC, Intel Xeon).", "melt, quench and vibrations of the glass with PET-MAD, 6 runs (100 atoms): 1,555 to 1,980 s each on 4 vCPUs (AMD EPYC).", "r²SCAN relaxation of the glass in our DFT code, 6 runs (100 atoms): 198 to 371 s each on 16 vCPUs (AMD EPYC, Intel Xeon).", "levels of the glass in our DFT code, once with HSE06 and twice with dielectric-dependent PBE0, 6 runs (100 atoms): 230 to 503 s each on 16 vCPUs (AMD EPYC, Intel Xeon).", "melt and quench of the film with PET-MAD, 16 runs (150 atoms): 1,159 to 2,894 s each on 4 vCPUs (AMD EPYC, Intel Xeon).", "relaxation of the sheet on the film with PET-MAD and D3, 16 runs (186 atoms): 396 to 979 s each on 4 vCPUs (AMD EPYC, Intel Xeon).", "r²SCAN+rVV10 relaxation of the stack in our DFT code, 16 runs (186 atoms): 117 to 529 s each on 16 vCPUs (AMD EPYC, Intel Xeon)."]}